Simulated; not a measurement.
{"formula": "Y2NiCu3Ga4", "space_group": "P-4m2", "property": "phonon-limited electrical resistivity", "method": {"name": "Harmonic phonons and their coupling to the electrons by linear response in r²SCAN, without spin–orbit coupling, and then the Boltzmann equation, whose result our own script scales to the converged plasma energy", "program": "dft", "known_error": "In our tests it gave 0.35 to 1.6 times the measured resistivities of 37 compounds, and typically 0.85 times."}, "notes": ["The mesh of phonons stands for a supercell 12 Å wide. The electrons' smearing of 0.4 eV, with which the phonons were calculated, can hide a weak charge-density wave. For the sums over the Fermi surface, the phonons and their coupling were interpolated onto a much denser mesh.", "The resistivity that is given without an axis is the inverse of the conductivity's mean over directions, the mean free path is a mean too, and the plasma energy a root mean square.", "In our tests on 20 superconductors, λ in r²SCAN was typically 1.5 times the value inferred from experiment."], "caution": "Some of these results are doubtful; see the notes after them.", "structure": {"cell": {"a": 4.075, "c": 9.992}, "sites": [["Y", "2g", 0, 0.5, 0.2448], ["Ni", "1a", 0, 0, 0], ["Cu", "1b", 0.5, 0.5, 0], ["Cu", "2g", 0, 0.5, 0.6369], ["Ga", "1c", 0.5, 0.5, 0.5], ["Ga", "1d", 0, 0, 0.5], ["Ga", "2g", 0, 0.5, 0.8752]], "relaxed_in": "r²SCAN", "starting_structure": "a calculated one from the Alexandria database"}, "values": {"resistivity_300K_microohm_cm": 21, "resistivity_by_axis_300K_microohm_cm": {"a": 18, "c": 33}, "resistivity_rise_300K_percent_per_K": 0.35, "resistivity_77K_microohm_cm": 4.0, "resistivity_of_8nm_wire_along_best_of_three_axes_300K_microohm_cm": 27, "current_weighted_mean_free_path_300K_nm": 5.4, "drude_lifetime_300K_fs": 8.5, "electronic_thermal_conductivity_by_wiedemann_franz_300K_W_per_m_K": 35, "plasma_energy_eV": 5.2, "plasma_energy_by_axis_eV": {"a": 5.7, "c": 4.1}, "root_mean_square_fermi_speed_1e6_m_per_s": 0.59, "states_of_both_spins_at_fermi_level_per_eV_per_atom": 0.49, "electron_phonon_coupling_lambda": 0.48, "transport_electron_phonon_coupling": 0.5, "phonon_energy_below_which_half_of_the_transport_coupling_lies_meV": 13, "phonon_energy_below_which_half_of_the_resistivity_at_77K_lies_meV": 11}, "ground_state": {"method": "r²SCAN", "program": "dft", "energy_above_hull_meV_per_atom": 25, "magnetic_order": "none"}, "notes_on_the_results": {"notes": ["In μΩ cm, the resistivity is 1207 times the transport coupling, λ_tr, over the square of the plasma energy in eV, times 0.97 for how fully 300 K excites the phonons, and times 0.98 for the rest: the current favours the states that scatter least, and the bands change within kT of the Fermi level. The rise with temperature and the value at 77 K are by Ziman's formula, which at 77 K lay 10 to 80% above the full Boltzmann equation in our tests.", "The wire is a square one along a, the best of three directions at right angles, whose walls scatter every electron diffusely. Wires in other directions may differ: in our two tests on cubic metals, they gave up to 7% more in NiAl, and about twice as much in ReO₃.", "The mean free path isn't scaled to the converged plasma energy, and its convergence with the mesh for the Fermi surface wasn't checked. With an eighth of the points on the mesh for the Fermi surface, the resistivity comes out within 1%, and the wire's differs by under 1%. The full mesh's density of states is within 3% of the converged one. The phonons' own mesh wasn't refined. At q = (0, 0, 0.5), q = (0.5, 0, 0.5) and q = (0.5, 0.5, 0.5) in the reciprocal axes of the cell that is given, where a distortion would double the primitive cell, the phonons are merely interpolated, so an instability there could be missed."]}, "run_times": {"this_property": ["r²SCAN single point, 2 runs (10 atoms): 14 s (64 k-points) and 51 s (576 k-points) on 4 vCPUs (Intel Xeon).", "r²SCAN relaxation (10 atoms, 256 k-points, 2 steps): 12 s on 16 vCPUs (Intel Xeon).", "r²SCAN DFPT electron–phonon coupling with its ground state, Boltzmann resistivity and Eliashberg equations (10 atoms, 216 k-points, 8-point q-mesh, 4,096-point fine k- and q-mesh): 39 min on 60 vCPUs (Intel Xeon).", "Together these used 40 vCPU-hours."]}}